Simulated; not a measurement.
{"formula": "Na4Ca2TiAs4", "space_group": "Cc", "property": "electric field gradients and quadrupole couplings", "method": {"name": "r²SCAN+rVV10", "program": "dft", "known_error": "In our tests on 74 crystals, 83 quadrupole couplings of various elements lay typically 10% from the measured ones, and within 25% four times in five, though small ones can be far off."}, "notes": ["The gradients are for atoms at rest. Vzz is the tensor's principal value of largest size. A coupling is the size of eQVzz/h, for the isotope's tabulated quadrupole moment Q (Stone, IAEA, INDC(NDS)-0833, 2021). A site's number counts its element's sites in the structure's order.", "The remaining notes are on the crystal's structure and ground state.", "The gap in r²SCAN+rVV10 is typically 20 to 30% too narrow, by our tests."], "caution": "Some of these results are doubtful; see the notes after them.", "values": {"sites": {"Na1": {"Vzz_1e21_V_per_m2": -1.05, "asymmetry": 0.87, "isotope": "23Na", "quadrupole_coupling_size_MHz": 2.65, "highest_NQR_line_MHz": 1.48}, "Na2": {"Vzz_1e21_V_per_m2": 0.9, "asymmetry": 0.86, "isotope": "23Na", "quadrupole_coupling_size_MHz": 2.27, "highest_NQR_line_MHz": 1.27}, "Na3": {"Vzz_1e21_V_per_m2": -0.43, "asymmetry": 0.84, "isotope": "23Na", "quadrupole_coupling_size_MHz": 1.07, "highest_NQR_line_MHz": 0.596}, "Na4": {"Vzz_1e21_V_per_m2": 0.98, "asymmetry": 0.65, "isotope": "23Na", "quadrupole_coupling_size_MHz": 2.46, "highest_NQR_line_MHz": 1.31}, "Ca1": {"Vzz_1e21_V_per_m2": -1.59, "asymmetry": 0.18, "isotope": "43Ca", "quadrupole_coupling_size_MHz": 1.57, "highest_NQR_line_MHz": 0.335}, "Ca2": {"Vzz_1e21_V_per_m2": -1.87, "asymmetry": 0.59, "isotope": "43Ca", "quadrupole_coupling_size_MHz": 1.85, "highest_NQR_line_MHz": 0.382}, "Ti": {"Vzz_1e21_V_per_m2": 0.94, "asymmetry": 0.91, "isotope": "49Ti", "quadrupole_coupling_size_MHz": 5.64, "highest_NQR_line_MHz": 1.1}, "As1": {"Vzz_1e21_V_per_m2": -5.38, "asymmetry": 0.29, "Vzz_axis": "towards a neighbouring Ti", "isotope": "75As", "quadrupole_coupling_size_MHz": 40.5, "highest_NQR_line_MHz": 20.5}, "As2": {"Vzz_1e21_V_per_m2": -4.76, "asymmetry": 0.32, "Vzz_axis": "towards a neighbouring Ti", "isotope": "75As", "quadrupole_coupling_size_MHz": 35.8, "highest_NQR_line_MHz": 18.2}, "As3": {"Vzz_1e21_V_per_m2": -6.8, "asymmetry": 0.29, "Vzz_axis": "towards a neighbouring Ti", "isotope": "75As", "quadrupole_coupling_size_MHz": 51.1, "highest_NQR_line_MHz": 25.9}, "As4": {"Vzz_1e21_V_per_m2": -8.62, "asymmetry": 0.35, "Vzz_axis": "towards a neighbouring Ti", "isotope": "75As", "quadrupole_coupling_size_MHz": 64.8, "highest_NQR_line_MHz": 33.1}}}, "structure": {"cell": {"a": 9.367, "b": 16.24, "c": 7.273, "beta": 92.02}, "sites": [["Na", "4a", 0, 0.0705, 0], ["Na", "4a", 0.0931, 0.4274, 0.548], ["Na", "4a", 0.0894, 0.2329, 0.6922], ["Na", "4a", 0.2997, 0.3593, 0.0231], ["Ca", "4a", 0.2908, 0.0268, 0.6911], ["Ca", "4a", 0.5004, 0.2358, 0.6993], ["Ti", "4a", 0.2982, 0.1668, 0.3056], ["As", "4a", 0.0052, 0.4081, 0.9343], ["As", "4a", 0.0812, 0.0934, 0.3973], ["As", "4a", 0.2905, 0.3079, 0.4139], ["As", "4a", 0.2997, 0.1614, 0.9677]], "relaxed_in": "r²SCAN+rVV10", "starting_structure": "a guess, made by putting other elements into another crystal's structure, and relaxing or resizing it with learned potentials"}, "ground_state": {"method": "r²SCAN+rVV10", "program": "dft", "energy_above_hull_meV_per_atom": 0, "magnetic_order": "none"}, "notes_on_the_results": {"notes": ["By Löwdin's projections, As1's p orbital along the axis of Vzz holds 1.44 electrons, and the two across it 1.47 each on average; As3's p orbital along the axis of Vzz holds 1.45 electrons, and the two across it 1.49 each on average; As4's p orbital along the axis of Vzz holds 1.43 electrons, and the two across it 1.47 each on average. These counts move charge from anions to cations, so they compare only between sites with like neighbours, and to about 0.03 electron. In our tests an imbalance of under 0.2 electron followed the gradient poorly.", "Where the asymmetry is near 1, Vzz's sign and axis say little."]}, "run_times": {"this_property": ["r²SCAN+rVV10 single point with electric field gradients (22 atoms, 80 k-points): 62 s on 16 vCPUs (Intel Xeon).", "r²SCAN+rVV10 single point (22 atoms, 80 k-points): 58 s on 16 vCPUs (Intel Xeon).", "Together these used 32 vCPU-minutes."]}}